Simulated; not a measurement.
{"formula": "Sc2Zn7", "space_group": "Cmcm", "property": "orbital make-up of the electronic states", "method": {"name": "r²SCAN, with Löwdin's projections of the states", "program": "our DFT code", "known_error": "In our tests on 61 crystals, our DFT code and VASP agreed within 0.05 eV on a centre and 1 point on a share nine times in ten, but another choice of orbitals often changes a share by 10 to 60% of itself, and typically moves a centre by 0.1 eV, or by 0.3 for an early metal's d and 0.7 for a metal's p."}, "notes": ["Our DFT code projects the states on free atoms' orbitals, made orthogonal by Löwdin's method, and our own script averages over energy, so counts and shares are approximate.", "A shell's centre is the mean energy of the middle 80% of its filled states, over all its element's atoms, and its marks are the means around their 10% and 90% points. Its count includes its share of the bonds, so a formally empty shell has one too.", "In our tests against measurement (in arXiv:1505.05245 and arXiv:2007.11150), r²SCAN put the d states of Zn and Cd 1.6 to 3.2 eV too high.", "Energies are from the Fermi level, and states are counted down to −17 eV. A shell may have gaps between its marks, so its centre is a mean and needn't be a level. Weight in a distant band can pull a mark far out, and the centre too.", "Densities of states are of both spins, and are converged to about 5%, except beside narrow peaks and in dips. Those at the Fermi level are averaged over about 0.1 eV, so beside a steep edge they take in its tail.", "The d shell of Sc is wide enough to take in part of the neighbours' states, so its weight in the filled states and at the Fermi level can be too high."], "caution": "Some of these results are doubtful; see the notes after them.", "structure": {"cell": {"a": 8.589, "b": 5.091, "c": 12.888}, "sites": [["Sc", "8f", 0, 0.1613, 0.1227], ["Zn", "4c", 0, 0.6627, 0.25], ["Zn", "8g", 0.2489, 0.4132, 0.25], ["Zn", "16h", 0.1615, 0.3315, 0.5749]], "relaxed_in": "r²SCAN", "starting_structure": "a guess, made by putting other elements into another crystal's structure, and relaxing or resizing it with learned potentials"}, "values": {"filled_shells": {"Sc 3d": {"electrons_per_atom": 2.3, "centre_eV": -1.86, "lower_mark_eV": -6.1, "upper_mark_eV": -0.3}, "Zn 3d": {"electrons_per_atom": 10.0, "centre_eV": -7.82, "lower_mark_eV": -8.4, "upper_mark_eV": -7.3}}, "states_at_the_fermi_level_per_eV_per_atom": 0.32, "mean_states_per_eV_per_atom_in_ranges_from_the_fermi_level": {"−1.5 to 0 eV": 0.39, "−0.3 to 0 eV": 0.31, "0 to 0.3 eV": 0.39, "0 to 1.5 eV": 0.59}, "shares_at_the_fermi_level_percent": {"Sc 3d": 58, "Zn 3d": 2, "the rest": 40}, "states_at_the_fermi_level_per_eV_per_atom_of_its_element": {"Sc 3d": 0.83, "Zn 3d": 0.008}}, "ground_state": {"method": "r²SCAN", "program": "our DFT code", "energy_above_hull_meV_per_atom": 5, "magnetic_order": "none"}, "notes_on_the_results": {"notes": ["Within 1.5 eV of the Fermi level the density of states, per eV and atom and averaged over about 0.1 eV, is highest (0.79) at +0.70 eV. Within 1.5 eV of the Fermi level it is lowest (0.30) at −0.35 eV.", "The rest of the states lies in shells that aren't named, such as most elements' outer s, or in no orbital, as between the atoms. At the Fermi level it is so large that the named shells are a poor description. Most metals' empty p shells aren't projected on, so their neighbours' counts and shares take in part of that weight."]}, "run_times": {"this_property": ["Our DFT code, r²SCAN single point with density of states (18 atoms, 192 k-points, 1,125-point k-mesh for the density of states): 40 s on 16 vCPUs (AMD EPYC)."]}}